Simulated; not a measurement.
{"formula": "Ca2MnTiO6", "space_group": "I4/m", "property": "magnetocrystalline anisotropy and orbital moments", "method": {"name": "r²SCAN with spin–orbit coupling, in the projected form, by second variation", "program": "dft", "known_error": "On insulators with first-row d³ or high-spin d⁵ ions in our tests, it missed the measured anisotropy by up to 0.35 meV per magnetic atom. On eight of those in the DFT code, second variation missed by up to 0.13 meV, which was half of that crystal's measured value, and gave the wrong sign for one with a tiny anisotropy. r²SCAN has no unique form for spins that can tilt. On 60 random magnets with small cells, in the DFT code but with older PAW data and coarser k-meshes, the spin–orbit part in its multicollinear form, which we trust less, differed from the projected form's by a median of 21%, and had the other sign for 6. In the projected form, second variation came within 10% of self-consistent runs for 56 of the 58 of those that had both."}, "notes": ["Spin–orbit coupling is added to the collinear state by second variation. In r²SCAN the spin moments within atomic spheres are Mn ±2.43 μB. This calculation leaves out the U, so its moments and gap differ from the ground state's. Without spin–orbit coupling, and on a rough k-mesh, the gap is about 2.0 eV.", "The anisotropy is for 0 K, and includes the dipolar energy. We haven't tested the orbital moments against measurements.", "The remaining notes are on the crystal's structure and ground state.", "A real form can lie above another if it is made at high pressure or temperature. DFT can also misrank two forms, as r²SCAN puts rutile above anatase, and hcp Co above bcc.", "In our tests on oxides, the gap in r²SCAN with a U missed measured ones by 0.5 eV on average, and was about as often too wide as too narrow.", "r²SCAN+U can choose the wrong magnetic order, or give one to a crystal that really has none."], "caution": "Some of these results are doubtful; see the notes after them.", "structure": {"cell": {"a": 5.294, "c": 7.662}, "sites": [["Ca", "4d", 0, 0.5, 0.25], ["Mn", "2a", 0, 0, 0], ["Ti", "2b", 0, 0, 0.5], ["O", "4e", 0, 0, 0.2463], ["O", "8h", 0.1928, 0.2999, 0]], "relaxed_in": "r²SCAN+U (U = 1.7 eV on Mn and 1.4 eV on Ti)", "starting_structure": "a calculated one from the Open Quantum Materials Database"}, "values": {"anisotropy_constant_MJ_per_m3": -0.025, "anisotropy_energy_meV_per_magnetic_atom": -0.017, "easy_plane_at_right_angles_to": "c", "direction_is_clear_of_the_known_error": false, "orbital_moments_μB": {"spins along c": {"Mn": -0.014}, "spins along a": {"Mn": -0.015}}}, "ground_state": {"method": "r²SCAN+U", "program": "dft", "energy_above_hull_meV_per_atom": 13, "magnetic_order": "antiferromagnetic"}, "notes_on_the_results": {"notes": ["In the calculated order, spins are parallel out to 5.29 Å, and opposed in all of the Mn–Mn pairs at 5.36 Å and in none at 7.49 Å. The real crystal's pattern can be another.", "The spins come out lying in the plane at right angles to c. Along c they cost 0.0170 meV per magnetic atom more, so K = −0.0253 MJ/m³, to within about 0.0014 from the k-points and their smearing. K is less than semilocal functionals usually miss by in an insulator, so which direction is easier isn't settled.", "In meV per magnetic atom, the energy along a less that along c is made of −0.0011 from spin–orbit coupling in second variation and −0.0159 from the dipolar fields between the atoms (without a sample's shape). Half the change in each element's spin–orbit energy is Ca −0.0002, Mn −0.0001, Ti −0.0005, O −0.0004. That splits what two elements cause together equally between them, and would add up to the first part if second order were exact.", "Orbital moments are means over a site's atoms, projected on orthogonalised (Löwdin) atomic orbitals, in second variation, and positive where parallel to the atom's spin.", "The dipolar part is summed over the spin density of the run without spin–orbit coupling. It leaves out each atom's field on itself, taking an atom to be all the points that lie nearest to it.", "In its projected form, r²SCAN sees the spin density only along the direction that is being tested, so a tilt of the spins away from that direction has no exchange field.", "The finest k-mesh has 432 points, with a smearing of 0.05 eV. The directions are compared by their free energies at that smearing. The PAW data and the cutoff, of 594 eV, are the defaults of the DFT code.", "The remaining notes are on the crystal's structure and ground state.", "The crystal lies 13 meV per atom above another structure of this formula, one from the Materials Project in space group P2_1/c."]}, "run_times": {"this_property": ["r²SCAN single point (20 atoms, 54 k-points, spin-polarised): 14 s on 4 vCPUs (Intel Xeon).", "NumPy and SciPy, dipolar sum over the spin density: 11 s on 4 vCPUs (Intel Xeon).", "r²SCAN single point with force-theorem magnetic anisotropy, continued from the converged state (20 atoms, 54 k-points, 432-point k-mesh for the non-self-consistent bands, spin-polarised): 3.4 min on 4 vCPUs (Intel Xeon).", "Together these used 15 vCPU-minutes."]}}